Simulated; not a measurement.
{"formula": "Ni2TiIn", "space_group": "Fm-3m", "property": "relaxed structure and ground state", "method": {"name": "revPBE", "program": "dft", "in_general": "The crystal is relaxed with density functional theory in a plane-wave PAW code, using revPBE, a GGA functional, with spin. DFT starts from a learned potential's guess (PET-MAD or PET-OMat) where that lies near the starting structure, and from the starting structure too where the guess goes far. A few collinear magnetic orders are tried wherever a moment survives, and the relaxation keeps the starting symmetry unless such an order lowers it. All this is at 0 K, for perfectly ordered crystals, without zero-point energy, spin–orbit coupling, a Hubbard U or long-range dispersion forces."}, "values": {"volume_Å3_per_atom": 14.67, "density_g_per_cm3": 7.93, "formation_energy_eV_per_atom": -0.327, "band_gap_eV": 0.0, "magnetic_order": "none"}, "structure": {"cell": {"a": 6.168}, "sites": [["Ni", "8c", 0.25, 0.25, 0.25], ["Ti", "4a", 0, 0, 0], ["In", "4b", 0.5, 0.5, 0.5]], "relaxed_in": "revPBE", "starting_structure": "a calculated one from the Materials Project", "before_relaxation": {"space_group": "Fm-3m", "cell": {"a": 6.126}, "sites": [["Ni", "8c", 0.25, 0.25, 0.25], ["Ti", "4a", 0, 0, 0], ["In", "4b", 0.5, 0.5, 0.5]]}}, "notes_on_the_results": {"notes": ["Relaxed Ni₂TiIn: space group Fm-3m, 4 atoms in the primitive cell, 14.67 Å³ per atom, 7.93 g/cm³", "Neighbours: Ni has 4 In at 2.67 Å, 4 Ti at 2.67 Å and 6 Ni at 3.08 Å. Ti has 8 Ni at 2.67 Å and 6 In at 3.08 Å. In has 8 Ni at 2.67 Å and 6 Ti at 3.08 Å.", "Formation energy: −0.327 eV per atom, from ferromagnetic fcc Ni (space group Fm-3m), hcp Ti (space group P6_3/mmc) and tetragonal In (space group I4/mmm).", "Magnetism: no moments. No lower state came from starting with parallel or opposed spins.", "Band gap (revPBE): none, so it is a metal. The density of states at the Fermi level, averaged over about 0.1 eV, is 0.97 per eV per atom."]}, "run_times": {"this_calculation": ["revPBE single point, 12 runs: from 3 s (4 atoms, 8×8×8 k-mesh, spin-polarised, light settings) to 9 s (8 atoms, 256 k-points, spin-polarised, light settings) on 4 vCPUs (AMD EPYC), summing to 64 s.", "revPBE relaxation, 2 runs (4 atoms): 5 s (9×9×9 k-mesh, 5 steps) and 11 s (15×15×15 k-mesh, 4 steps) on 4 vCPUs (AMD EPYC).", "revPBE single point with band energies (4 atoms, 9×9×9 k-mesh, bands at 132 k-points): 4 s on 4 vCPUs (AMD EPYC).", "Together these used 5.6 vCPU-minutes."]}}